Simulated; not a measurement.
{"formula": "CaCuSn3", "space_group": "Cmmm", "property": "Bader charges", "method": {"name": "r²SCAN, with Bader's analysis of the density", "program": "our DFT code", "known_error": "In our tests on over 100 crystals, our DFT code's and VASP's mean charges of an element differed by 0.01 e in the median, and by about 0.3 e at most, in perchlorates, where our DFT code's match a calculation with all the electrons."}, "notes": ["Sites are numbered by element in the order of the structure's list, and are given only where an element's atoms differ by 0.05 e or more.", "A Bader charge is not an oxidation state: in a salt it's usually smaller, and in an alloy it also counts how the atoms share the space.", "Our own script averages the atoms' charges, and gives any maximum of the density on a bond between two like atoms of a non-metal or metalloid to those atoms.", "Electrons between the atoms, as in an electride, count as an atom's unless the density has a maximum there.", "The values leave out spin–orbit coupling.", "The remaining notes are on the crystal's structure and ground state.", "r²SCAN puts grey tin, the reference for Sn, about 0.1 eV per atom too far below white tin, the metal (against the real difference in Mehl et al., arXiv:2010.07168). So a metal's formation energy can be about 0.1 eV too high for each Sn atom, as our fit to measured intermetallics also finds, with a wide scatter. That changes its energy above the hull only where elemental Sn is a competing phase."], "values": {"mean_charges_e": {"Ca": 1.4, "Cu": -0.42, "Sn": -0.33}, "charges_of_unlike_sites_e": {"Sn1": -0.1, "Sn2": -0.11, "Sn3": -0.78}, "mean_basin_volumes_Å3": {"Ca": 15.7, "Cu": 17.9, "Sn": 30.5}}, "structure": {"cell": {"a": 4.545, "b": 24.104, "c": 4.56}, "sites": [["Ca", "4i", 0, 0.1696, 0], ["Cu", "4j", 0, 0.3879, 0.5], ["Sn", "4i", 0, 0.4408, 0], ["Sn", "4j", 0, 0.0595, 0.5], ["Sn", "4j", 0, 0.2841, 0.5]], "relaxed_in": "r²SCAN", "starting_structure": "a calculated one from the Alexandria database"}, "ground_state": {"method": "r²SCAN", "program": "our DFT code", "energy_above_hull_meV_per_atom": 29, "magnetic_order": "none"}, "run_times": {"this_property": ["Our DFT code, r²SCAN single point with Bader charges (10 atoms, 432 k-points): 15 s on 16 vCPUs (AMD EPYC)."]}}